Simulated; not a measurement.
{"formula": "Ba2PuO2(AsO4)2", "space_group": "C2/m", "property": "magnetic ground state among collinear orders", "method": {"name": "r²SCAN", "program": "dft", "known_error": "On compounds of Ce, Yb and the actinides in our tests, it told rightly whether a magnet has a net moment or is an antiferromagnet in 29 of 41, and gave moments to 30 of 43 that have no magnetic order."}, "notes": ["The moments are spins alone, and a site's is that within a sphere whose radius is about 0.4 of its atom's shortest bond.", "A label such as O1 counts that element's sites, in the structure's order.", "The values with spin–orbit coupling rest on a further run, with no atom moved and the spins started along c. All the others leave it out. A small change in an actinide's spin doesn't show that the coupling matters little.", "A partly filled 5f shell has several states in r²SCAN, and a calculation can end in one that is up to 0.1 eV per atom above the lowest, with another gap and another ranking of the magnetic orders.", "The moments on plutonium are the spins alone, without the orbital moment, which opposes the spin and is usually as large or larger. The real moments on plutonium, and their order, may be quite different, or they may vanish.", "r²SCAN puts the filled 5f levels of plutonium too high and the empty ones too low, so the real gap may be much wider than r²SCAN's, as it was by 1.5 to 2 eV in our tests of three dioxides.", "With spin–orbit coupling a gap in r²SCAN is usually too narrow, so it needn't be nearer the real one than the gap without."], "caution": "Some of these results are doubtful; see the notes after them.", "values": {"magnetic_order": "ferromagnetic", "kind_of_order_is_decided_in_this_method": false, "net_moment_μB_per_formula_unit": 2.0, "magnetisation_T": 0.093, "site_moments_μB": {"Pu": 1.63, "O1": -0.1}, "with_spin_orbit": {"sizes_of_spin_moments_μB": {"Pu": 1.54}, "net_spin_moment_μB_per_formula_unit": 1.92}, "without_it_on_the_same_k_points": {"sizes_of_spin_moments_μB": {"Pu": 1.63}, "net_spin_moment_μB_per_formula_unit": 2.0}}, "structure": {"cell": {"a": 12.698, "b": 5.694, "c": 7.124, "beta": 103.98}, "sites": [["Ba", "4i", 0.3366, 0, 0.2892], ["Pu", "2a", 0, 0, 0], ["As", "4i", 0.3502, 0, 0.7757], ["O", "4i", 0.0103, 0, 0.7597], ["O", "4i", 0.2296, 0, 0.6168], ["O", "4i", 0.4519, 0, 0.6659], ["O", "8j", 0.1408, 0.2654, 0.0697]], "relaxed_in": "r²SCAN", "starting_structure": "a guess, made by putting other elements into another crystal's structure, and relaxing or resizing it with learned potentials"}, "ground_state": {"method": "r²SCAN", "program": "dft", "energy_above_hull_meV_per_atom": 0}, "notes_on_the_results": {"notes": ["The lowest orders that were compared lie within 1 meV per magnetic atom of each other, so in this method the crystal would order only below about 10 K, if at all, unless other pairs of spins couple more strongly.", "The magnetic order is undecided, since the lowest states are too close to rank with confidence. One of them has opposed spins and no net moment, and the values are for another.", "This is the lowest state found from seven collinear starts. With the full k-points, and relaxed only where that promised a gain, the best other state, in which the share of Pu–Pu pairs that are opposed is none at 5.69 Å, all at 6.96 Å and all at 7.12 Å, lies within 0.1 meV per Pu of it."]}}